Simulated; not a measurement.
{"formula": "K2BiUO6", "space_group": "P4/m", "property": "orbital make-up of the electronic states", "method": {"name": "r²SCAN, with Löwdin's projections of the states", "program": "our DFT code", "known_error": "In our tests on 61 crystals, our DFT code and VASP agreed within 0.05 eV on a centre and 1 point on a share nine times in ten, but another choice of orbitals often changes a share by 10 to 60% of itself, and typically moves a centre by 0.1 eV, or by 0.3 for an early metal's d and 0.7 for a metal's p."}, "notes": ["Our DFT code projects the states on free atoms' orbitals, made orthogonal by Löwdin's method, and our own script averages over energy, so counts and shares are approximate.", "A shell's centre is the mean energy of the middle 80% of its filled states, over all its element's atoms, and its marks are the means around their 10% and 90% points. Its count includes its share of the bonds, so a formally empty shell has one too.", "What a shell has below the lowest energy that is counted, as in the 2s bands of N, O and F, is left out, so its count can be short.", "Energies are from the valence-band top, and states are counted down to −12 eV, or −17 for K 3p and Bi 6s. A shell may have gaps between its marks, so its centre is a mean and needn't be a level. Weight in a distant band can pull a mark far out, and the centre too.", "In reality the 5f states of U are much changed by spin–orbit coupling and by correlation, which are left out, so their figures are only a rough guide.", "The shares of the highest filled and the lowest empty state are means over any states that are degenerate with them. Those within 0.3 eV can differ, since a flatter band nearby can outweigh that state.", "The rest of the states lies in shells that aren't named, such as most elements' outer s, or in no orbital, as between the atoms. Most metals' empty p shells aren't projected on, so their neighbours' counts and shares take in part of that weight.", "The d shell of U is wide enough to take in part of the neighbours' states, so its weight in the filled states can be too high.", "These states are calculated without spin–orbit coupling, which would split Bi 6p.", "The remaining notes are on the crystal's structure and ground state.", "Where empty 5f levels set the gap, that in r²SCAN can be far narrower than a hybrid functional's, and we haven't tested it against measurement."], "values": {"filled_shells": {"K 3p": {"electrons_per_atom": 6.0, "centre_eV": -12.41, "lower_mark_eV": -12.5, "upper_mark_eV": -12.3}, "Bi 6s": {"electrons_per_atom": 1.4, "centre_eV": -8.75, "lower_mark_eV": -12.0, "upper_mark_eV": -2.1}, "Bi 6p": {"electrons_per_atom": 1.1, "centre_eV": -4.38, "lower_mark_eV": -5.3, "upper_mark_eV": -2.4}, "U 6d": {"electrons_per_atom": 1.7, "centre_eV": -3.64, "lower_mark_eV": -4.9, "upper_mark_eV": -2.8}, "U 5f": {"electrons_per_atom": 2.5, "centre_eV": -2.55, "lower_mark_eV": -3.8, "upper_mark_eV": -0.9}, "O 2p": {"electrons_per_atom": 4.8, "centre_eV": -2.59, "lower_mark_eV": -4.6, "upper_mark_eV": -1.1}}, "shares_within_0.3_eV_of_the_valence_band_top_percent": {"O 2p": 55, "U 5f": 23, "Bi 6s": 13, "U 6d": 1, "the rest": 8}, "shares_within_0.3_eV_of_the_conduction_band_bottom_percent": {"U 5f": 68, "O 2p": 16, "Bi 6s": 9, "U 6d": 1, "the rest": 5}, "shares_of_the_highest_filled_state_percent": {"O 2p": 46, "U 5f": 35, "Bi 6s": 11, "the rest": 8}, "shares_of_the_lowest_empty_state_percent": {"O 2p": 45, "Bi 6s": 31, "U 6d": 10, "the rest": 14}}, "structure": {"cell": {"a": 6.038, "c": 8.623}, "sites": [["K", "4i", 0, 0.5, 0.2442], ["Bi", "1a", 0, 0, 0], ["Bi", "1d", 0.5, 0.5, 0.5], ["U", "1b", 0, 0, 0.5], ["U", "1c", 0.5, 0.5, 0], ["O", "2g", 0, 0, 0.2409], ["O", "2h", 0.5, 0.5, 0.2291], ["O", "4j", 0.2474, 0.2536, 0], ["O", "4k", 0.1916, 0.7271, 0.5]], "relaxed_in": "r²SCAN", "starting_structure": "a calculated one from the Alexandria database"}, "ground_state": {"method": "r²SCAN", "program": "our DFT code", "energy_above_hull_meV_per_atom": 4, "magnetic_order": "none"}, "notes_on_the_results": {"notes": ["The highest energy at which K 3p holds most of the states is −12.32 eV, and the next band begins 2.35 eV above that."]}, "run_times": {"this_property": ["Our DFT code, r²SCAN single point with density of states (20 atoms, 48 k-points, 567-point k-mesh for the density of states): 37 s on 16 vCPUs (Intel Xeon)."]}}